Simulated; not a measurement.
{"formula": "FeNi6Rh2", "space_group": "C2/m", "property": "Bader charges", "method": {"name": "r²SCAN, with Bader's analysis of the density", "program": "our DFT code", "known_error": "In our tests on over 100 crystals, our DFT code's and VASP's mean charges of an element differed by 0.01 e in the median, and by about 0.3 e at most, in perchlorates, where our DFT code's match a calculation with all the electrons."}, "notes": ["Sites are numbered by element in the order of the structure's list, and are given only where an element's atoms differ by 0.05 e or more.", "A Bader charge is not an oxidation state: in a salt it's usually smaller, and in an alloy it also counts how the atoms share the space.", "Our own script averages the atoms' charges, and gives any maximum of the density on a bond between two like atoms of a non-metal or metalloid to those atoms.", "Electrons between the atoms, as in an electride, count as an atom's unless the density has a maximum there.", "The remaining notes are on the crystal's structure and ground state.", "r²SCAN puts the magnetic metals Cr, Fe and Co too low in energy beside many of their compounds, so one that has been made can seem unstable, most of all where that element is among its competing phases.", "A non-collinear magnetic order, of which none was calculated, may be lower.", "r²SCAN can give a metal moments that are too large, or that the real one lacks, and can choose the wrong order."], "caution": "The crystal's structure or ground state is in some doubt; see the notes after the results.", "structure": {"cell": {"a": 10.847, "b": 3.559, "c": 5.695, "beta": 108.68}, "sites": [["Fe", "2a", 0, 0, 0], ["Ni", "4i", 0.1158, 0, 0.6748], ["Ni", "4i", 0.2239, 0, 0.3303], ["Ni", "4i", 0.33, 0, 0.0016], ["Rh", "4i", 0.4416, 0, 0.6681]], "relaxed_in": "r²SCAN", "starting_structure": "a calculated one from the Alexandria database"}, "values": {"mean_charges_e": {"Fe": 0.62, "Ni": 0.03, "Rh": -0.4}, "charges_of_unlike_sites_e": {"Ni1": 0.05, "Ni2": 0.03, "Ni3": 0.0}, "mean_basin_volumes_Å3": {"Fe": 9.9, "Ni": 10.8, "Rh": 14.7}}, "ground_state": {"method": "r²SCAN", "program": "our DFT code", "energy_above_hull_meV_per_atom": 21, "magnetic_order": "ferromagnetic"}, "notes_on_the_results": {"notes": ["The remaining notes are on the crystal's structure and ground state.", "The ground state leaves out spin–orbit coupling, which is strong on Rh, and can change or remove the moments, and with them the order and any gap."]}, "run_times": {"this_property": ["Our DFT code, r²SCAN single point with Bader charges (9 atoms, 972 k-points, spin-polarised): 78 s on 16 vCPUs (AMD EPYC)."]}}